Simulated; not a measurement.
{"formula": "Na2PaHfSe4", "space_group": "P2/m", "property": "band gap", "method": {"name": "HSE06, without phonons or spin–orbit coupling", "program": "dft", "known_error": "In our tests HSE06 left no gap in two magnets that are measured to have one of about 1 eV or more."}, "notes": ["The calculation keeps the crystal's symmetry, so it could miss a gap that needs orbitals or charges to order, or atoms to pair.", "The remaining notes are on the crystal's structure and ground state.", "Few compounds of Pa have been made, so a missing competing phase is likelier than usual.", "A partly filled 5f shell has several states in r²SCAN, and a calculation can end in one that is up to 0.1 eV per atom above the lowest, with another gap and another ranking of the magnetic orders. In our tests, r²SCAN's volumes for metals with moments on uranium, plutonium or americium ran from 6% too small to 15% too large.", "The ground state's moments on protactinium are the spins alone, without the orbital moments that spin–orbit coupling brings. The real moments on protactinium, and their order, may be quite different, and in many such metals they vanish.", "DFT can miss strong correlation in the 5f bands of protactinium, so the real states at the Fermi level may be quite different.", "r²SCAN can give a metal moments that are too large, or that the real one lacks, and can choose the wrong order."], "caution": "The crystal's structure or ground state is in some doubt; see the notes after the results.", "structure": {"cell": {"a": 6.852, "b": 3.91, "c": 7.494, "beta": 107.14}, "sites": [["Na", "1a", 0, 0, 0], ["Na", "1e", 0.5, 0.5, 0], ["Pa", "1f", 0, 0.5, 0.5], ["Hf", "1g", 0.5, 0, 0.5], ["Se", "2m", 0.2627, 0, 0.7395], ["Se", "2n", 0.2737, 0.5, 0.2741]], "relaxed_in": "r²SCAN", "starting_structure": "a calculated one from the Alexandria database"}, "values": {"band_gap_eV": 0.0}, "ground_state": {"method": "r²SCAN", "program": "dft", "energy_above_hull_meV_per_atom": 70, "band_gap_eV": 0.0, "band_gap_with_spin_orbit_eV": 0.0, "magnetic_order": "antiferromagnetic", "kind_of_order_is_decided_in_this_method": false}, "notes_on_the_results": {"notes": ["The remaining notes are on the crystal's structure and ground state.", "The magnetic order is undecided, since the lowest states are too close to rank with confidence."]}, "run_times": {"this_property": ["HSE06 single point with band energies, 2 runs (16 atoms, 40 k-points, bands at 10 k-points, spin-polarised): 12 to 13 min each on 32 vCPUs (Intel Xeon).", "PBEsol+U single point, 3 runs (16 atoms, 8 k-points, spin-polarised): 23 to 67 s each on 4 vCPUs (Intel Xeon), summing to 2.0 min.", "PBEsol+U search for the lowest filling of the orbitals (16 atoms, 8 k-points, spin-polarised, light settings): 79 s on 4 vCPUs (AMD EPYC).", "Together these used 13 vCPU-hours."]}}